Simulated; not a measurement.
{"formula": "Hf7As4", "space_group": "C2/m", "property": "magnetic ground state among collinear orders", "method": {"name": "r²SCAN", "program": "dft", "known_error": "On metals with no moment on V to Ni or in an f shell in our tests, it told rightly whether a magnet has a net moment or is an antiferromagnet in 4 of 7, gave moments to 7 of 18 that have no magnetic order, and made weak magnets' moments several times too large. Its competing phases and elements may have used one too. Put on one zero, their energies agreed within 0.13 meV per atom in nine of ten, but about one magnetic run in fifty ended in another state."}, "notes": ["The moments are spins alone, and a site's is that within a sphere whose radius is about 0.4 of its atom's shortest bond.", "A label such as Hf3 counts that element's sites, in the structure's order.", "The values with spin–orbit coupling rest on a further run, with no atom moved and the spins started along c. All the others leave it out.", "The polarisation is averaged over about 0.1 eV."], "caution": "Some of these results are doubtful; see the notes after them.", "values": {"magnetic_order": "ferromagnetic", "kind_of_order_is_decided_in_this_method": false, "net_moment_μB_per_formula_unit": 0.56, "magnetisation_T": 0.031, "site_moments_μB": {"Hf3": 0.07, "Hf6": 0.05, "Hf8": 0.07}, "spin_polarisation_at_fermi_level_percent": 1, "with_spin_orbit": {"net_spin_moment_μB_per_formula_unit": 0.56}, "without_it_on_the_same_k_points": {"net_spin_moment_μB_per_formula_unit": 0.59}, "list_of_orders": [{"order": "parallel spins", "energy_meV_per_magnetic_atom": 0}, {"order": "no moments", "energy_meV_per_magnetic_atom": 4.5}]}, "structure": {"cell": {"a": 16.13, "b": 3.593, "c": 14.987, "beta": 104.15}, "sites": [["Hf", "2a", 0, 0, 0], ["Hf", "2d", 0, 0.5, 0.5], ["Hf", "4i", 0.0011, 0, 0.6675], ["Hf", "4i", 0.1797, 0, 0.5433], ["Hf", "4i", 0.1973, 0, 0.3096], ["Hf", "4i", 0.2065, 0, 0.7972], ["Hf", "4i", 0.3366, 0, 0.0311], ["Hf", "4i", 0.4296, 0, 0.8304], ["As", "4i", 0.0631, 0, 0.851], ["As", "4i", 0.1769, 0, 0.1093], ["As", "4i", 0.3717, 0, 0.3382], ["As", "4i", 0.3731, 0, 0.5984]], "relaxed_in": "r²SCAN", "starting_structure": "a calculated one from the Materials Project"}, "ground_state": {"method": "r²SCAN", "program": "dft", "energy_above_hull_meV_per_atom": 5}, "notes_on_the_results": {"notes": ["By their coarse meshes of k-points, the list's energies can be several meV off.", "The magnetic order is undecided, since a rougher run with opposed spins, which are slight within the atomic spheres, ended near or below parallel spins and wasn't followed up. The values are for the lowest of the other states. DFT often gives a metal weak moments that the real one lacks, so this one's may not be real.", "No state is clearly lower than this one, of those found from ten collinear starts. The list's distances and energies, per magnetic atom, are from rougher runs with fewer k-points, on the structure relaxed from parallel spins. With the two compared states relaxed and with the full k-points, the best other state lies 4.3 meV per magnetic atom higher. One rougher run, whose opposed spins are slight within the atomic spheres, ended 0.4 meV per magnetic atom above parallel spins, and isn't counted among the other states. So parallel spins may lead by less or not at all. The atoms that count as magnetic here are 3/7 of the Hf."]}}